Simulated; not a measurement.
{"material": "Rh(001) on SiO₂(0001) (quartz structure)", "family": "metal films on oxides and halides", "design": {"metal": "Rh(001)", "substrate": "SiO2(0001)"}, "interface": "Rh(001) on SiO₂(0001) (quartz structure)", "metal_structure": "fcc", "model": "A clean film on a clean face, at 0 K. It is strained to a common cell with at least six of its atoms to a layer, and never to a smaller one or a multiple of that, even where the two lattices match, so it usually meets the face at many different sites. The work of adhesion is the work to part them, or twice the metal's surface energy if that is less. The contact angle follows from it by the Young–Dupré equation.", "method": "r²SCAN+rVV10 with PAW, in the DFT code. The learned potential PET-MAD searched for the face's reconstruction and the film's placing, and DFT relaxed the lowest that it found, with the ceramic's lower half held and the film's outer layers rigid. There is no dipole correction. Each material's crystal, the ceramic's surface energy and the metal's were calculated once beforehand, and aren't among this design's timed runs. The crystals are from the DFT code, and a surface energy whose method isn't given above is from the DFT code.", "check_against_measurements": {"summary": "The work of adhesion was compared with published wetting, mostly read at second hand (Harding 1970, Ogino 1973, Li 1992, Gladkikh 2015, and others). Nearly all is of liquid drops, whose works were divided by 0.78, the median ratio of the liquids' measured tensions to the calculated surface energies. On 46 pairs, changes were 0.73 J/m² off, against 0.84 for predicting none, but changes of substrate alone were no better than predicting none, and Fe, Co and Ni on silica came out about 1 J/m² too low. So the least change is supported only for a change of metal. A single contact angle, fitted to all pairs, does better, at 0.60. Pairs that reacted in the laboratory were left out, though some are allowed here, such as Ti on MgO. The angle was not scored, and the height and the barrier are unchecked. Three pairs that were found later, on Y₂O₃ and BaTiO₃, were missed by 0.4 to 0.6 J/m², and leave those figures nearly as they are. Only 16 of the listed crystals were compared, so the rest are unchecked, as are films of Sb, Bi and compounds.", "properties": {"work of adhesion": {"bar": "missed, with an error in a change of 0.73 J/m² where at most 0.45 was allowed, and 73% of signs right where 80% were needed", "least_change_taken_as_resolved": "0.8 J/m²"}}, "failed": {"a work of adhesion's change between two substrates": "an error in a change of 0.68 J/m², against a bar of 0.45 and 0.60 for predicting no change"}}, "work_of_adhesion_J_per_m2": 0.38, "work_to_part_J_per_m2": 0.38, "work_to_part_before_sides_relax_J_per_m2": 0.38, "work_to_part_by_PET_MAD_J_per_m2": 0.12, "given_back_as_sides_relax_J_per_m2": {"film": 0.0, "ceramic": 0.0}, "contact_angle_degrees": 151, "metal_surface_energy_J_per_m2": 3.08, "ceramic_surface_energy_mean_of_both_faces_J_per_m2": 0.79, "first_layer_above_highest_ceramic_atom_angstrom": 3.0, "first_layer_to_nearest_ceramic_atom": {"Rh–O": {"least_angstrom": 3.08, "mean_angstrom": 3.3, "film_atoms": 15, "film_atoms_near_the_least": 10, "near_means_within_angstrom": 0.35}, "Rh–Si": {"least_angstrom": 3.7, "mean_angstrom": 3.91, "film_atoms": 15, "film_atoms_near_the_least": 12, "near_means_within_angstrom": 0.35}}, "in_the_top_angstrom_of_a_cell_of_the_bare_face": "3 O and 2 Si", "area_angstrom2": 102.8, "film_principal_strains": [-0.0036, -0.0412], "angle_as_laid_between_film_shortest_in_plane_bond_and_face_shortest_repeat_degrees": 12.2, "k_mesh": [3, 2, 1], "electron_barrier_with_HSE06_edges_eV": 2.82, "ceramic_HSE06_gap_on_its_mesh_eV": 7.91, "barrier_range_over_the_middle_atoms_eV": 0.13, "barrier_definition": "The bulk's HSE06 conduction edge, lined up on the electrostatic potential at the slab's middle atoms, less the slab's r²SCAN+rVV10 Fermi level. The range is the span of those atoms' line-ups. That span is between single sites of a thin, relaxed slab, and isn't the mean's error. In 173 test designs the innermost atoms alone moved the mean by at most about 0.25 eV.", "structure_relaxed_by_PET_MAD": {"cell_angstrom": [[-7.309, 4.22, 0.0], [-2.436, -12.66, 0.0], [0.0, 0.0, 33.459]], "elements": ["O", "O", "O", "O", "O", "Si", "Si", "Si", "Si", "Si", "O", "O", "O", "O", "O", "O", "O", "O", "O", "O", "Si", "Si", "Si", "Si", "Si", "O", "O", "O", "O", "O", "O", "O", "O", "O", "O", "Si", "Si", "Si", "Si", "Si", "O", "O", "O", "O", "O", "O", "O", "O", "O", "O", "Si", "Si", "Si", "Si", "Si", "O", "O", "O", "O", "O", "O", "O", "O", "O", "O", "Si", "Si", "Si", "Si", "Si", "O", "O", "O", "O", "O", "O", "O", "O", "O", "O", "Si", "Si", "Si", "Si", "Si", "O", "O", "O", "O", "O", "O", "O", "O", "O", "O", "Si", "Si", "Si", "Si", "Si", "O", "O", "O", "O", "O", "O", "O", "O", "O", "O", "Si", "Si", "Si", "Si", "Si", "O", "O", "O", "O", "O", "O", "O", "O", "O", "O", "Si", "Si", "Si", "Si", "Si", "O", "O", "O", "O", "O", "Rh", "Rh", "Rh", "Rh", "Rh", "Rh", "Rh", "Rh", "Rh", "Rh", "Rh", "Rh", "Rh", "Rh", "Rh", "Rh", "Rh", "Rh", "Rh", "Rh", "Rh", "Rh", "Rh", "Rh", "Rh", "Rh", "Rh", "Rh", "Rh", "Rh", "Rh", "Rh", "Rh", "Rh", "Rh", "Rh", "Rh", "Rh", "Rh", "Rh", "Rh", "Rh", "Rh", "Rh", "Rh", "Rh", "Rh", "Rh", "Rh", "Rh", "Rh", "Rh", "Rh", "Rh", "Rh", "Rh", "Rh", "Rh", "Rh", "Rh"], "positions_angstrom": [[-5.462, -10.373, 5.584], [-3.026, -6.153, 5.584], [-7.899, -6.153, 5.584], [-0.59, -1.933, 5.584], [-5.462, -1.933, 5.584], [-6.052, -8.987, 6.124], [-3.616, -4.767, 6.124], [-8.488, -4.767, 6.124], [-1.179, -0.547, 6.124], [-6.052, -0.547, 6.124], [-2.652, -11.983, 5.731], [-7.525, -3.543, 5.731], [-5.089, -7.763, 5.731], [-5.089, 0.677, 5.731], [-2.652, -3.543, 5.731], [-7.515, -8.72, 5.5], [-5.078, -4.5, 5.5], [-2.642, -8.72, 5.5], [-2.642, -0.28, 5.5], [-7.515, -0.28, 5.5], [-8.427, -7.563, 6.151], [-5.991, -3.343, 6.151], [-3.554, -7.563, 6.151], [-3.554, 0.877, 6.151], [-1.118, -3.343, 6.151], [-8.633, -4.883, 7.738], [-6.196, -0.663, 7.738], [-3.76, -4.883, 7.738], [-6.196, -9.103, 7.738], [-1.324, -0.663, 7.738], [-8.295, -7.615, 7.778], [-5.859, -3.395, 7.778], [-3.422, -7.615, 7.778], [-3.422, 0.825, 7.778], [-0.986, -3.395, 7.778], [-7.375, -8.571, 8.711], [-4.939, -4.352, 8.711], [-2.503, -8.571, 8.711], [-2.503, -0.132, 8.711], [-7.375, -0.132, 8.711], [-3.466, -9.734, 9.27], [-8.338, -1.294, 9.27], [-5.902, -5.514, 9.27], [-5.902, 2.926, 9.27], [-3.466, -1.294, 9.27], [-6.67, -7.883, 9.984], [-4.233, -3.663, 9.984], [-1.797, -7.883, 9.984], [-1.797, 0.557, 9.984], [-6.67, 0.557, 9.984], [-6.011, -6.518, 10.525], [-3.574, -2.298, 10.525], [-8.447, -2.298, 10.525], [-3.574, -10.738, 10.525], [-6.011, 1.922, 10.525], [-9.405, -6.737, 11.128], [-6.968, -2.517, 11.128], [-4.532, -6.737, 11.128], [-4.532, 1.703, 11.128], [-2.095, -2.517, 11.128], [-6.96, -5.953, 11.708], [-4.524, -1.733, 11.708], [-2.087, -5.953, 11.708], [-4.524, -10.173, 11.708], [-6.96, 2.487, 11.708], [-8.44, -6.179, 12.306], [-6.004, -1.959, 12.306], [-3.567, -6.179, 12.306], [-6.004, -10.398, 12.306], [-1.131, -1.959, 12.306], [-8.945, -4.785, 12.948], [-6.492, -0.555, 12.944], [-4.067, -4.783, 12.951], [-6.506, -9.003, 12.948], [-1.625, -0.559, 12.945], [-8.429, -7.296, 13.489], [-5.994, -3.074, 13.489], [-3.556, -7.296, 13.49], [-3.55, 1.148, 13.492], [-1.115, -3.074, 13.49], [-7.491, -8.452, 14.099], [-5.056, -4.229, 14.098], [-2.62, -8.453, 14.1], [-2.611, -0.009, 14.096], [-7.481, -0.008, 14.094], [-3.47, -9.693, 14.692], [-8.325, -1.263, 14.659], [-5.912, -5.47, 14.677], [-5.903, 2.965, 14.687], [-3.465, -1.255, 14.666], [-6.7, -7.843, 15.375], [-4.273, -3.617, 15.379], [-1.823, -7.846, 15.373], [-1.82, 0.592, 15.377], [-6.702, 0.599, 15.381], [-6.168, -6.436, 15.926], [-3.733, -2.208, 15.922], [-1.28, -6.439, 15.913], [-3.73, -10.661, 15.939], [-6.17, 2.005, 15.939], [-2.461, -10.991, 16.911], [-7.317, -2.559, 16.876], [-4.888, -6.772, 16.879], [-4.902, 1.673, 16.911], [-2.46, -2.547, 16.884], [-7.206, -5.69, 16.935], [-4.767, -1.439, 16.918], [-2.322, -5.673, 16.902], [-4.782, -9.922, 16.94], [-7.212, 2.757, 16.938], [-2.341, -11.072, 18.524], [-7.213, -2.635, 18.49], [-4.767, -6.85, 18.49], [-4.785, 1.594, 18.524], [-2.351, -2.63, 18.496], [-3.79, -10.834, 19.202], [-1.362, -6.632, 19.149], [-6.213, -6.627, 19.178], [-6.241, 1.814, 19.194], [-3.807, -2.409, 19.162], [-9.074, -8.282, 18.973], [-6.625, -4.056, 18.953], [-4.181, -8.275, 18.941], [-4.198, 0.167, 18.97], [-1.754, -4.054, 18.938], [-7.206, 2.937, 18.54], [-7.185, -5.505, 18.536], [-4.76, -9.72, 18.539], [-4.764, -1.272, 18.522], [-2.315, -5.496, 18.503], [-6.254, -9.908, 19.098], [-3.81, -5.682, 19.053], [-8.675, -5.704, 19.098], [-1.396, -1.469, 19.079], [-6.262, -1.467, 19.064], [-4.64, -1.874, 22.244], [-2.043, -2.434, 22.25], [-6.756, 1.227, 22.225], [-5.133, -4.401, 22.235], [-2.534, -4.962, 22.248], [-7.243, -1.308, 22.232], [-5.624, -6.932, 22.233], [-3.023, -7.495, 22.232], [-7.73, -3.84, 22.243], [-6.111, -9.468, 22.226], [-3.51, -10.027, 22.234], [-8.222, -6.37, 22.239], [-4.156, 0.657, 22.237], [-3.996, -12.563, 22.239], [-8.711, -8.897, 22.237], [-5.702, -0.323, 24.125], [-3.105, -0.885, 24.133], [-0.504, -1.446, 24.131], [-6.19, -2.854, 24.13], [-3.59, -3.418, 24.133], [-0.987, -3.979, 24.126], [-6.68, -5.384, 24.13], [-4.082, -5.95, 24.127], [-1.48, -6.511, 24.127], [-7.167, -7.916, 24.127], [-4.571, -8.48, 24.122], [-1.973, -9.043, 24.128], [-7.654, -10.45, 24.126], [-5.056, -11.012, 24.127], [-2.457, -11.575, 24.132], [-4.65, -1.868, 26.064], [-2.051, -2.431, 26.064], [-6.761, 1.226, 26.064], [-5.137, -4.4, 26.064], [-2.538, -4.963, 26.064], [-7.249, -1.306, 26.064], [-5.624, -6.932, 26.064], [-3.026, -7.495, 26.064], [-7.736, -3.838, 26.064], [-6.112, -9.464, 26.064], [-3.513, -10.027, 26.064], [-8.223, -6.37, 26.064], [-4.163, 0.664, 26.064], [-4.0, -12.559, 26.064], [-8.71, -8.902, 26.064], [-5.706, -0.321, 27.959], [-3.107, -0.884, 27.959], [-0.508, -1.446, 27.959], [-6.193, -2.853, 27.959], [-3.594, -3.416, 27.959], [-0.995, -3.978, 27.959], [-6.68, -5.385, 27.959], [-4.081, -5.948, 27.959], [-1.482, -6.51, 27.959], [-7.167, -7.917, 27.959], [-4.569, -8.48, 27.959], [-1.97, -9.042, 27.959], [-7.655, -10.449, 27.959], [-5.056, -11.012, 27.959], [-2.457, -11.574, 27.959]]}, "structure_relaxed_by_DFT": {"cell_angstrom": [[-7.309, 4.22, 0.0], [-2.436, -12.66, 0.0], [0.0, 0.0, 33.459]], "elements": ["O", "O", "O", "O", "O", "Si", "Si", "Si", "Si", "Si", "O", "O", "O", "O", "O", "O", "O", "O", "O", "O", "Si", "Si", "Si", "Si", "Si", "O", "O", "O", "O", "O", "O", "O", "O", "O", "O", "Si", "Si", "Si", "Si", "Si", "O", "O", "O", "O", "O", "O", "O", "O", "O", "O", "Si", "Si", "Si", "Si", "Si", "O", "O", "O", "O", "O", "O", "O", "O", "O", "O", "Si", "Si", "Si", "Si", "Si", "O", "O", "O", "O", "O", "O", "O", "O", "O", "O", "Si", "Si", "Si", "Si", "Si", "O", "O", "O", "O", "O", "O", "O", "O", "O", "O", "Si", "Si", "Si", "Si", "Si", "O", "O", "O", "O", "O", "O", "O", "O", "O", "O", "Si", "Si", "Si", "Si", "Si", "O", "O", "O", "O", "O", "O", "O", "O", "O", "O", "Si", "Si", "Si", "Si", "Si", "O", "O", "O", "O", "O", "Rh", "Rh", "Rh", "Rh", "Rh", "Rh", "Rh", "Rh", "Rh", "Rh", "Rh", "Rh", "Rh", "Rh", "Rh", "Rh", "Rh", "Rh", "Rh", "Rh", "Rh", "Rh", "Rh", "Rh", "Rh", "Rh", "Rh", "Rh", "Rh", "Rh", "Rh", "Rh", "Rh", "Rh", "Rh", "Rh", "Rh", "Rh", "Rh", "Rh", "Rh", "Rh", "Rh", "Rh", "Rh", "Rh", "Rh", "Rh", "Rh", "Rh", "Rh", "Rh", "Rh", "Rh", "Rh", "Rh", "Rh", "Rh", "Rh", "Rh"], "positions_angstrom": [[-5.462, -10.373, 5.584], [-3.026, -6.153, 5.584], [-7.899, -6.153, 5.584], [-0.59, -1.933, 5.584], [-5.462, -1.933, 5.584], [-6.052, -8.987, 6.124], [-3.616, -4.767, 6.124], [-8.488, -4.767, 6.124], [-1.179, -0.547, 6.124], [-6.052, -0.547, 6.124], [-2.652, -11.983, 5.731], [-7.525, -3.543, 5.731], [-5.089, -7.763, 5.731], [-5.089, 0.677, 5.731], [-2.652, -3.543, 5.731], [-7.515, -8.72, 5.5], [-5.078, -4.5, 5.5], [-2.642, -8.72, 5.5], [-2.642, -0.28, 5.5], [-7.515, -0.28, 5.5], [-8.427, -7.563, 6.151], [-5.991, -3.343, 6.151], [-3.554, -7.563, 6.151], [-3.554, 0.877, 6.151], [-1.118, -3.343, 6.151], [-8.633, -4.883, 7.738], [-6.196, -0.663, 7.738], [-3.76, -4.883, 7.738], [-6.196, -9.103, 7.738], [-1.324, -0.663, 7.738], [-8.295, -7.615, 7.778], [-5.859, -3.395, 7.778], [-3.422, -7.615, 7.778], [-3.422, 0.825, 7.778], [-0.986, -3.395, 7.778], [-7.375, -8.571, 8.711], [-4.939, -4.352, 8.711], [-2.503, -8.571, 8.711], [-2.503, -0.132, 8.711], [-7.375, -0.132, 8.711], [-3.466, -9.734, 9.27], [-8.338, -1.294, 9.27], [-5.902, -5.514, 9.27], [-5.902, 2.926, 9.27], [-3.466, -1.294, 9.27], [-6.67, -7.883, 9.984], [-4.233, -3.663, 9.984], [-1.797, -7.883, 9.984], [-1.797, 0.557, 9.984], [-6.67, 0.557, 9.984], [-6.011, -6.518, 10.525], [-3.574, -2.298, 10.525], [-8.447, -2.298, 10.525], [-3.574, -10.738, 10.525], [-6.011, 1.922, 10.525], [-9.405, -6.737, 11.128], [-6.968, -2.517, 11.128], [-4.532, -6.737, 11.128], [-4.532, 1.703, 11.128], [-2.095, -2.517, 11.128], [-6.96, -5.953, 11.708], [-4.524, -1.733, 11.708], [-2.087, -5.953, 11.708], [-4.524, -10.173, 11.708], [-6.96, 2.487, 11.708], [-8.44, -6.179, 12.306], [-6.004, -1.959, 12.306], [-3.567, -6.179, 12.306], [-6.004, -10.398, 12.306], [-1.131, -1.959, 12.306], [-8.94, -4.775, 12.927], [-6.489, -0.547, 12.923], [-4.062, -4.774, 12.932], [-6.501, -8.993, 12.927], [-1.623, -0.551, 12.925], [-8.434, -7.302, 13.476], [-6.0, -3.082, 13.474], [-3.562, -7.303, 13.475], [-3.557, 1.141, 13.478], [-1.121, -3.081, 13.476], [-7.496, -8.461, 14.088], [-5.062, -4.238, 14.089], [-2.624, -8.461, 14.089], [-2.618, -0.018, 14.086], [-7.486, -0.018, 14.084], [-3.472, -9.719, 14.632], [-8.328, -1.289, 14.604], [-5.913, -5.499, 14.62], [-5.907, 2.939, 14.626], [-3.469, -1.281, 14.612], [-6.705, -7.856, 15.356], [-4.28, -3.628, 15.361], [-1.826, -7.857, 15.353], [-1.826, 0.582, 15.358], [-6.701, 0.585, 15.359], [-6.162, -6.442, 15.9], [-3.73, -2.213, 15.898], [-1.275, -6.443, 15.888], [-3.726, -10.664, 15.91], [-6.164, 2.0, 15.908], [-2.44, -10.979, 16.848], [-7.296, -2.55, 16.818], [-4.868, -6.764, 16.821], [-4.879, 1.687, 16.848], [-2.442, -2.538, 16.827], [-7.199, -5.679, 16.88], [-4.761, -1.427, 16.867], [-2.314, -5.661, 16.85], [-4.774, -9.907, 16.883], [-7.209, 2.767, 16.877], [-2.32, -11.061, 18.472], [-7.191, -2.625, 18.443], [-4.744, -6.839, 18.444], [-4.764, 1.609, 18.473], [-2.331, -2.62, 18.451], [-3.78, -10.843, 19.124], [-1.35, -6.64, 19.076], [-6.203, -6.637, 19.106], [-6.233, 1.806, 19.114], [-3.798, -2.413, 19.093], [-9.034, -8.272, 18.887], [-6.586, -4.047, 18.876], [-4.14, -8.264, 18.863], [-4.161, 0.182, 18.892], [-1.715, -4.042, 18.864], [-7.19, 2.948, 18.49], [-7.167, -5.495, 18.492], [-4.741, -9.708, 18.494], [-4.747, -1.259, 18.481], [-2.296, -5.485, 18.463], [-6.245, -9.876, 19.028], [-3.8, -5.655, 18.986], [-8.666, -5.678, 19.03], [-1.387, -1.44, 19.01], [-6.253, -1.44, 18.999], [-4.646, -1.87, 22.133], [-2.047, -2.435, 22.138], [-6.758, 1.226, 22.114], [-5.136, -4.398, 22.127], [-2.538, -4.962, 22.135], [-7.249, -1.307, 22.124], [-5.625, -6.931, 22.119], [-3.025, -7.494, 22.125], [-7.734, -3.839, 22.133], [-6.114, -9.466, 22.117], [-3.515, -10.026, 22.124], [-8.227, -6.367, 22.131], [-4.157, 0.658, 22.128], [-3.999, -12.563, 22.129], [-8.713, -8.896, 22.129], [-5.703, -0.322, 24.012], [-3.104, -0.885, 24.019], [-0.503, -1.446, 24.015], [-6.191, -2.854, 24.016], [-3.592, -3.418, 24.019], [-0.989, -3.978, 24.012], [-6.68, -5.384, 24.016], [-4.084, -5.949, 24.011], [-1.481, -6.511, 24.012], [-7.167, -7.916, 24.014], [-4.572, -8.48, 24.008], [-1.972, -9.043, 24.015], [-7.654, -10.45, 24.01], [-5.057, -11.012, 24.013], [-2.458, -11.575, 24.017], [-4.649, -1.869, 25.956], [-2.05, -2.432, 25.956], [-6.76, 1.226, 25.956], [-5.136, -4.401, 25.956], [-2.537, -4.964, 25.956], [-7.248, -1.306, 25.956], [-5.624, -6.933, 25.956], [-3.025, -7.496, 25.956], [-7.735, -3.838, 25.956], [-6.111, -9.465, 25.956], [-3.512, -10.028, 25.956], [-8.222, -6.37, 25.956], [-4.162, 0.663, 25.956], [-3.999, -12.56, 25.956], [-8.71, -8.902, 25.956], [-5.705, -0.322, 27.85], [-3.106, -0.884, 27.85], [-0.507, -1.447, 27.85], [-6.192, -2.854, 27.85], [-3.593, -3.416, 27.85], [-0.994, -3.979, 27.85], [-6.679, -5.386, 27.85], [-4.08, -5.948, 27.85], [-1.482, -6.511, 27.85], [-7.166, -7.918, 27.85], [-4.568, -8.48, 27.85], [-1.969, -9.043, 27.85], [-7.654, -10.45, 27.85], [-5.055, -11.012, 27.85], [-2.456, -11.575, 27.85]]}, "run_times": ["search of a film's placings with PET-MAD (195 atoms): 113 s on 16 vCPUs (Intel Xeon).", "r²SCAN+rVV10 relaxation of a slab, 5 runs (60 to 195 atoms): 41 to 436 s each on 16 vCPUs (AMD EPYC, Intel Xeon).", "r²SCAN+rVV10 relaxation of a joined cell (195 atoms): 723 s on 16 vCPUs (AMD EPYC).", "r²SCAN+rVV10 relaxation of a bare slab, 2 runs (135 atoms): 89 to 106 s each on 16 vCPUs (AMD EPYC).", "r²SCAN+rVV10 relaxation of a bare film in the DFT code, 2 runs (60 atoms): 112 to 244 s each on 16 vCPUs (AMD EPYC, Intel Xeon).", "r²SCAN+rVV10 single point of a crystal (9 atoms): 11 s on 16 vCPUs (Intel Xeon).", "HSE06 single point of a crystal (9 atoms): 10 s on 16 vCPUs (AMD EPYC).", "r²SCAN+rVV10 single point of a joined cell (195 atoms): 122 s on 16 vCPUs (AMD EPYC)."]}